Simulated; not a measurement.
{"formula": "Sr2GdWO6", "space_group": "C2/m", "property": "electric field gradients and quadrupole couplings", "method": {"name": "r²SCAN+U (U = 3 eV on W)", "program": "dft", "known_error": "In our tests on 74 crystals, none a known magnet or with a U, 83 quadrupole couplings lay typically 10% from the measured ones, but small ones can be far off, and in four salts with nearly degenerate d orbitals Fe's Mössbauer splittings were mostly 1.6 to 3 times too large."}, "notes": ["The gradients are for atoms at rest. Vzz is the tensor's principal value of largest size. A coupling is the size of eQVzz/h, for the isotope's tabulated quadrupole moment Q (Stone, IAEA, INDC(NDS)-0833, 2021). A site's number counts its element's sites in the structure's order.", "Spin–orbit coupling is left out, which can move the gradients at and beside Gd and W. In our tests it moved some heavy elements' by next to nothing, and Bi's in Bi₂Se₃ by over half.", "The gradient at Gd is less sure than the known error says: in our tests on three metals, Gd's was 0.4 to 1.6 times the measured one.", "We haven't compared a gradient at W with measurement, so the known error doesn't cover it.", "The gradients are those of the magnetic state, whose order, uneven filling of the orbitals or slight distortion can give a site a gradient or an asymmetry that the structure's symmetry forbids. Where it makes a site's atoms differ, the largest is given. An NQR line leaves out the hyperfine field of that order, which would split it.", "The remaining notes are on the crystal's structure and ground state.", "The gap in r²SCAN+U may be too narrow, but a U on Mo or W can also open a gap in a crystal that is really a metal.", "The magnetic orders were compared without spin–orbit coupling, which is strong on W, and can change which is lowest.", "r²SCAN+U can choose the wrong magnetic order, or give one to a crystal that really has none."], "caution": "Some of these results are doubtful; see the notes after them.", "structure": {"cell": {"a": 10.021, "b": 5.911, "c": 5.926, "beta": 125.43}, "sites": [["Sr", "4i", 0.2471, 0, 0.7288], ["Gd", "2a", 0, 0, 0], ["W", "2d", 0, 0.5, 0.5], ["O", "4i", 0.275, 0, 0.1829], ["O", "8j", 0.0527, 0.2619, 0.3187]], "relaxed_in": "r²SCAN+U (U = 3 eV on W)", "starting_structure": "a calculated one from the Alexandria database"}, "values": {"sites": {"Sr": {"Vzz_1e21_V_per_m2": -3.77, "asymmetry": 0.23, "isotope": "87Sr", "quadrupole_coupling_size_MHz": 27.8, "highest_NQR_line_MHz": 4.61}, "Gd": {"Vzz_1e21_V_per_m2": -8.98, "asymmetry": 0.97, "isotope": "155Gd", "quadrupole_coupling_size_MHz": 276, "highest_NQR_line_MHz": 158}, "W": {"Vzz_1e21_V_per_m2": 9.74, "asymmetry": 0.37}, "O1": {"Vzz_1e21_V_per_m2": -1.04, "asymmetry": 0.55, "Vzz_axis": "at 77° to its shortest bond (to W)", "isotope": "17O", "quadrupole_coupling_size_MHz": 0.645, "highest_NQR_line_MHz": 0.184}, "O2": {"Vzz_1e21_V_per_m2": 2.2, "asymmetry": 0.71, "Vzz_axis": "towards a neighbouring W", "isotope": "17O", "quadrupole_coupling_size_MHz": 1.36, "highest_NQR_line_MHz": 0.377}}}, "ground_state": {"method": "r²SCAN+U", "program": "dft", "energy_above_hull_meV_per_atom": 32, "magnetic_order": "antiferromagnetic"}, "notes_on_the_results": {"notes": ["By Löwdin's projections, O1's p orbital along the axis of Vzz holds 1.67 electrons, and the two across it 1.65 each on average; O2's p orbital along the axis of Vzz holds 1.62 electrons, and the two across it 1.69 each on average. These counts move charge from anions to cations, so they compare only between sites with like neighbours, and to about 0.03 electron. In our tests an imbalance of under 0.2 electron followed the gradient poorly.", "Where the asymmetry is near 1, Vzz's sign and axis say little.", "The remaining notes are on the crystal's structure and ground state.", "The lowest calculated mixture of competing phases rests on the fitted energy of W, with which that metal's compounds are usually off by 0.1 eV for each of its atoms, and seldom by over 0.3. Alloys and other metal-rich compounds of W are left out in r²SCAN+U, and one of them might lower the mixture.", "The electrons with a U may settle in several states, and this is the lowest that a search found in this cell."]}, "run_times": {"this_property": ["r²SCAN+U single point with electric field gradients (20 atoms, 150 k-points, spin-polarised): 77 s on 16 vCPUs (Intel Xeon).", "r²SCAN+U single point (20 atoms, 150 k-points, spin-polarised): 2.1 min on 16 vCPUs (Intel Xeon).", "Together these used 54 vCPU-minutes."]}}